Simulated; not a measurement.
{"formula": "Cs3Tl3PbBr8", "space_group": "R-3m", "property": "spin–orbit splittings at the band edges", "method": {"name": "r²SCAN with spin–orbit coupling", "program": "dft", "known_error": "In our tests on 11 semiconductors with no atom heavier than tellurium, r²SCAN's split-off energies were typically 5% under the measured ones (in Carrier and Wei, arXiv:cond-mat/0403409), while its gaps are usually too narrow, and its spin splittings have had only one test against measurement (Sakano et al., arXiv:1205.3005)."}, "notes": ["The bands, and so the gap, were made self-consistent with spin–orbit coupling, with no atom moved.", "The crystal has an inversion, which with time reversal keeps every level twofold, so no band's spins are split.", "The ground state's gap with the coupling is from another run, whose band edges were sought in another way.", "Coordinates of k are in the reciprocal axes of the conventional cell.", "The remaining notes are on the crystal's structure and ground state.", "Without spin–orbit coupling, the gap in r²SCAN+rVV10 of a halide of Tl or Pb is typically about 10% too narrow.", "With spin–orbit coupling a gap in r²SCAN+rVV10 is usually too narrow, so it needn't be nearer the real one than the gap without."], "values": {"r²SCAN_gap_without_the_coupling_eV": 3.51, "r²SCAN_gap_with_the_coupling_eV": 3.16, "valence_top_at": "zone-boundary point k = (0.5, 0, 0.5)", "conduction_bottom_at": "zone-boundary point k = (0, 0, 1.5)", "valence_spin_splitting_meV": 0, "valence_spin_splitting_coefficient_α_eV_Å": 0, "conduction_spin_splitting_meV": 0, "conduction_spin_splitting_coefficient_α_eV_Å": 0}, "structure": {"cell": {"a": 9.449, "c": 25.011}, "sites": [["Cs", "9d", 0.5, 0, 0.5], ["Tl", "9e", 0.5, 0, 0], ["Pb", "3a", 0, 0, 0], ["Br", "6c", 0, 0, 0.2578], ["Br", "18h", 0.1529, 0.8471, 0.0698]], "relaxed_in": "r²SCAN+rVV10", "starting_structure": "a calculated one from the Alexandria database"}, "ground_state": {"method": "r²SCAN+rVV10", "program": "dft", "energy_above_hull_meV_per_atom": 57, "magnetic_order": "none"}, "notes_on_the_results": {"notes": ["Without the coupling, neither edge is a threefold level that lies clear of the other bands, so no split-off energy is given."]}, "run_times": {"this_property": ["r²SCAN single point, 2 runs (15 atoms): 8 s (16 k-points) and 16 s (4×4×4 k-mesh) on 4 vCPUs (Intel Xeon).", "r²SCAN single point with band energies (15 atoms, 16 k-points, bands at 26 k-points): 11 s on 16 vCPUs (Intel Xeon).", "r²SCAN single point with band energies (15 atoms, 16 k-points, bands at 16 k-points): 41 s on 4 vCPUs (Intel Xeon).", "r²SCAN+SOC single point with band energies (15 atoms, 16 k-points, with a search for the band edges over many further k-points): 23 s on 16 vCPUs (Intel Xeon).", "Together these used 13 vCPU-minutes."]}}